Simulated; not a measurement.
{"formula": "CoZrF6", "space_group": "R-3m", "property": "surface energy and band edges", "of": {"face": "(0 1 -1 2)", "termination": "half a plane of F, with CoZrF4 at 2.01 Å beneath it as cut"}, "method": {"name": "r²SCAN+U (U = 2.3 eV on Co) on a slab", "program": "dft", "known_error": "Magnets with a gap are untested, and on ten faces of other crystals ionisation energies were on average 0.8 eV too low in r²SCAN and 0.4 eV off in HSE06, and up to 1.7 and 1.1 too low. No slab in those tests had a U."}, "notes": ["The slab was started in the crystal's magnetic order, and no other was tried at the face.", "The band edges are the crystal's own, and leave out the face's states in the gap.", "The moments are sizes, for each element's outermost atoms, however deep those lie. Each is within a sphere whose radius is about 0.4 of its atom's shortest bond, so a change in that bond at the face changes the value by that alone.", "The cut leaves half of one plane on each side, and a face that ends in a whole plane can have very different values.", "The cut breaks 6.1 Co–F (2.03 Å) bonds per nm², for the two new faces together.", "In the slab's middle, the orbitals that have a U started from the crystal's own filling. Near its faces they went on from a thinner slab's, which had started from that too. The free atoms were slightly shaken. The outer ions' other fillings weren't searched, and one may lie lower.", "The slab is bare and stoichiometric. A learned potential (PET-OMat) chose its cut and starting positions, from which r²SCAN+U relaxed it, with its middle held. A reconstruction may have been missed.", "The remaining notes are on the crystal's structure and ground state.", "In our tests on five chlorides and bromides, the gap in r²SCAN with a U was up to 1.5 eV too narrow. We have tested no fluoride, whose gap may be several eV too narrow.", "r²SCAN+U can choose the wrong magnetic order, or give one to a crystal that really has none.", "With a U, an order of the d orbitals can distort a crystal far more than it really does."], "structure": {"cell": {"a": 5.749, "c": 13.852}, "sites": [["Co", "3a", 0, 0, 0], ["Zr", "3b", 0, 0, 0.5], ["F", "18h", 0.165, 0.835, 0.5838]], "relaxed_in": "r²SCAN+U (U = 2.3 eV on Co)", "starting_structure": "a measured one from the Crystallography Open Database", "slab": {"atoms": 80, "thickness_A": 20.2, "surface_cell": {"a": 5.75, "b": 11.37, "gamma": 90.0}}}, "values": {"surface_energy_J_per_m2": 0.37, "ionisation_energy_eV": 8.04, "electron_affinity_eV": 4.09, "gap_at_face_eV": 3.62, "empty_surface_states_below_conduction_bottom_eV": 0.33, "tensile_surface_stress_averaged_over_directions_N_per_m": 1.0, "outer_atoms_move_out_from_slab_middle_A": {"F": 0.01}, "moment_within_spheres_of_topmost_atoms_μB": {"Co": 2.62}, "their_moment_within_spheres_in_the_crystal_μB": {"Co": 2.66}}, "ground_state": {"method": "r²SCAN+U", "program": "dft", "energy_above_hull_meV_per_atom": 23, "magnetic_order": "antiferromagnetic"}, "notes_on_the_results": {"notes": ["A calculation of the band edges in HSE06 failed.", "The remaining notes are on the crystal's structure and ground state.", "The crystal's relaxation began in space group Fm-3m with 8 atoms in the primitive cell, and didn't keep that symmetry."]}, "run_times": {"this_property": ["The learned potential PET-OMat, first guess at the structure, which DFT may not use (16 atoms): 13 s on 4 vCPUs (AMD EPYC).", "The learned potential PET-OMat, screening and relaxations of candidate slabs, 3 runs (at most 96 atoms): from 3.3 min (1 face) to 15 min (13 faces) on 16 vCPUs, summing to 22 min.", "r²SCAN+U relaxation in a fixed cell, 6 runs (spin-polarised): from 31 s (16 atoms, 84 k-points, 5 steps) to 67 min (96 atoms, 4 k-points, cell with vacuum, 29 steps) on 16 vCPUs (AMD EPYC), summing to 76 min.", "r²SCAN+U relaxation in a fixed cell (96 atoms, 4 k-points, spin-polarised, cell with vacuum, 10 steps): 8.8 min on 32 vCPUs (AMD EPYC).", "r²SCAN+U single point (16 atoms, 48 k-points, spin-polarised): 28 s on 4 vCPUs (AMD EPYC).", "r²SCAN+U single point, 7 runs (spin-polarised): from 14 s (16 atoms, 84 k-points) to 3.0 min (96 atoms, 6 k-points, cell with vacuum) on 16 vCPUs (AMD EPYC), summing to 9.1 min.", "r²SCAN+U single point with band energies (80 atoms, 8 k-points, bands at 22 k-points, spin-polarised, cell with vacuum): 4.7 min on 16 vCPUs (AMD EPYC).", "r²SCAN+U single point with band energies, 2 runs (16 atoms, bands at 1 k-point, spin-polarised): 17 s (24 k-points) and 17 s (30 k-points) on 4 vCPUs (AMD EPYC).", "HSE06 single point with band energies (16 atoms, 24 k-points, bands at 2 k-points, spin-polarised): 54 s on 16 vCPUs (AMD EPYC).", "HSE06 single point, unfinished (48 atoms, 6 k-points, spin-polarised, cell with vacuum): 13 h on 16 vCPUs (AMD EPYC).", "Together these used 235 vCPU-hours.", "These runs were for 3 cuts of its faces together."]}}